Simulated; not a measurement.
{"formula": "Cd3Se2S", "space_group": "Cc", "property": "point defect", "of": {"defect": "interstitial H"}, "method": {"name": "DD-RSH-CAM supercell at one k-point, with the atoms held where r²SCAN+rVV10 left them after a search in PBEsol, and corrected for its size", "program": "VASP 6.6.1, with our DFT code for the band gap and the permittivities, and pydefect 0.10.1 for the correction", "known_error": "Hydrogen's levels were 0.13 eV from measured ones on average in eight semiconductors."}, "notes": ["Charges from +1 to −1 were calculated, in a supercell of 48 atoms whose images lie 11.2 Å apart. There, at one mean-value k-point, away from Γ, VASP relaxed eleven defect structures with PBEsol, and then, with r²SCAN+rVV10, the best at each charge that the defect held. A relaxation stops, often at its first step in the second functional, once it is predicted to gain under 4 meV more in the first or 8 meV in the second, and that gain is counted. One that runs out of steps may have up to 50 meV left. The size correction (after Kumagai and Oba) uses a static permittivity of 9.6.", "Only its likeliest places were calculated, so a lower one may have been missed. Only the nearest neighbours are listed, so longer bonds may be left out.", "A shallow level's depth isn't the hybrid's own, since the model takes its mass and permittivity from the study in r²SCAN.", "The remaining notes are on the crystal's structure and ground state.", "The gap in r²SCAN+rVV10 is typically 20 to 30% too narrow, by our tests."], "values": {"host_band_gap_eV": 2.19, "stable_charges": [1, 0], "transition_levels": [{"charges": "+1/0", "above_valence_band_eV": 2.17, "below_conduction_band_eV": 0.02, "kind": "shallow donor"}]}, "structure": {"cell": {"a": 7.366, "b": 12.766, "c": 7.362, "beta": 109.42}, "sites": [["Cd", "4a", 0, 0.0779, 0], ["Cd", "4a", 0.0025, 0.2439, 0.5121], ["Cd", "4a", 0.0154, 0.4163, 0.0131], ["Se", "4a", 0.3802, 0.084, 0.1332], ["Se", "4a", 0.3814, 0.2524, 0.6327], ["S", "4a", 0.3809, 0.4185, 0.1338]], "relaxed_in": "r²SCAN+rVV10", "starting_structure": "a calculated one from the Alexandria database"}, "ground_state": {"method": "r²SCAN+rVV10", "program": "our DFT code", "energy_above_hull_meV_per_atom": 3, "magnetic_order": "none"}, "notes_on_the_results": {"notes": ["VASP then ran DD-RSH-CAM on three of the defect's structures and on the perfect cell, with the atoms held. Those are the states that were stable in r²SCAN or might become so, and the hybrid hasn't tested any other charge. The valence-band top is the perfect cell's highest level, moved by r²SCAN's step from its k-point to the true top, and the gap of 2.2 eV is DD-RSH-CAM's by our DFT code. DD-RSH-CAM's share of exact exchange falls from 100% at short range to 16% at long range, which is the inverse of the crystal's electronic permittivity, and is half way between at 0.4 Å.", "As the Fermi level rises through the gap, the defect's charge goes from +1 to 0. (+1/0) is shallow: no deeper state of its electron was found, and a hydrogen-like model with a calculated band mass of 0.13 free-electron masses binds it by roughly 0.019 eV. No negative state was found to be stable in the gap (though the crossing (+1/−1) lies only 0.01 eV inside the conduction band).", "Counting from the valence-band top, the study from r²SCAN+rVV10's energies, in HSE06's gap of 1.7 eV, has (+1/−1) at 1.66 eV. That puts (+1/−1) 0.03 eV below HSE06's conduction-band bottom.", "At a charge of +1, it has 1 S at 1.32 Å."]}, "run_times": {"this_property": ["Our DFT code, r²SCAN DFPT permittivity and Born charges with their ground state (12 atoms, 80 k-points, 6×6×6 k-mesh for the density and further k-points of its own for the field's response): 3.9 min on 16 vCPUs (AMD EPYC).", "Our DFT code, RPA@r²SCAN dielectric matrix at one q-point with its ground state (12 atoms, 3 k-points, 1,362 empty bands, 150 eV screening cutoff): 53 s on 16 vCPUs (AMD EPYC).", "Our DFT code, DD-RSH-CAM single point (12 atoms, 60 k-points): 4.5 min on 16 vCPUs (AMD EPYC).", "Our DFT code, DD-RSH-CAM's screened stand-in single point with band energies (12 atoms, 60 k-points, bands at 1 k-point): 5.4 min on 16 vCPUs (AMD EPYC).", "Our DFT code, r²SCAN single point, 2 runs (12 atoms): 14 s (3×3×3 k-mesh) and 37 s (5×5×5 k-mesh) on 4 vCPUs (AMD EPYC).", "Our DFT code, r²SCAN single point with band energies (12 atoms, 3×3×3 k-mesh, bands at 78 k-points): 16 s on 16 vCPUs (AMD EPYC).", "Our DFT code, r²SCAN single point with band energies, 2 runs (12 atoms): 17 s (4×4×4 k-mesh, bands at 4 k-points) and 18 s (3×3×3 k-mesh, bands at 11 k-points) on 4 vCPUs (AMD EPYC).", "Our DFT code, HSE06 single point with band energies (12 atoms, 60 k-points, bands at 1 k-point): 3.4 min on 16 vCPUs (AMD EPYC).", "Our DFT code, r²SCAN DFPT Γ-point phonons, permittivity and Born charges with their ground state (12 atoms, 80 k-points, 6×6×6 k-mesh for the density and further k-points of its own for the field's response): 5.8 min on 16 vCPUs (AMD EPYC).", "pydefect, finite-size charge corrections, 13 runs: 2 to 3 s each on 4 vCPUs (AMD EPYC), summing to 36 s.", "Its runs, timed or not, include those on the perfect crystal, and the semilocal search for the defect's structures."]}}